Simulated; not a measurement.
{"formula": "InSnF4", "space_group": "P-1", "property": "band gap", "method": {"name": "HSE06, without phonons or spin–orbit coupling, but for the values that name the coupling", "program": "dft", "known_error": "In our tests on 31 oxides and halides of Zn, Cd, Ga, In, Ge, Sn or Sb, HSE06's gap was nearly always narrower than the measured one, by 0.55 eV on average."}, "notes": ["HSE06's band edges were sought on its k-mesh, at points where the ground state's bands lie at or near their edges, and where its own levels pointed to a narrower gap. So a place that symmetry doesn't fix is usually taken from those bands, and is only rough.", "The change that spin–orbit coupling makes to the gap is from HSE06 made self-consistent with it.", "Coordinates of k are in the reciprocal axes of the conventional cell."], "structure": {"cell": {"a": 5.456, "b": 6.202, "c": 7.318, "alpha": 108.04, "beta": 109.9, "gamma": 89.62}, "sites": [["In", "2i", 0.2447, 0.7127, 0.499], ["Sn", "1a", 0, 0, 0], ["Sn", "1e", 0.5, 0.5, 0], ["F", "2i", 0.023, 0.9467, 0.7265], ["F", "2i", 0.1803, 0.4693, 0.6807], ["F", "2i", 0.1921, 0.3083, 0.0917], ["F", "2i", 0.3374, 0.8709, 0.0871]], "relaxed_in": "r²SCAN", "starting_structure": "a calculated one from the Alexandria database"}, "values": {"band_gap_eV": 2.83, "gap_type": "indirect", "valence_top_at": "zone-boundary point k = (0, 0, 0.5)", "conduction_bottom_at": "near k = (0.39, 0.06, 0.21)", "least_direct_gap_eV": 3.19, "least_direct_gap_at": "near k = (0.2, 0.09, 0.2)", "band_gap_with_spin_orbit_eV": 2.82, "least_direct_gap_with_spin_orbit_eV": 3.17}, "ground_state": {"method": "r²SCAN", "program": "dft", "energy_above_hull_meV_per_atom": 139, "band_gap_eV": 2.31, "band_gap_with_spin_orbit_eV": 2.3, "magnetic_order": "none"}, "run_times": {"this_property": ["HSE06 single point with band energies, 2 runs (12 atoms): 8 s (18 k-points, bands at 2 k-points) and 17 s (48 k-points, bands at 7 k-points) on 16 vCPUs (AMD EPYC).", "HSE06+SOC single point with band energies (12 atoms, 18 k-points, bands at 2 k-points): 55 s on 16 vCPUs (AMD EPYC).", "Together these used 21 vCPU-minutes."]}}